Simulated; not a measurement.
{"formula": "Cs2TaCl4F2", "space_group": "C2/m", "property": "effective masses", "method": {"name": "r²SCAN+rVV10 without spin–orbit coupling or phonons, as the bare bands' conductivity masses, averaged over each edge's carriers at 300 K", "program": "The DFT code and BoltzTraP2 26.3.1"}, "notes": ["A carrier's mass is the harmonic mean over directions.", "The distance to the next band is the least at one k-point, among the states within 0.1 eV of the edge.", "Spin–orbit coupling on its heavy atoms can change the masses markedly.", "The moments are held in their order, which a real crystal may have lost at 300 K. Another order, even of nearly the same energy, can halve or double a heavy mass.", "Values are capped at 50 mₑ. A heavier mass is only rough, and the interpolation's noise can make it far too light.", "The remaining notes are on the crystal's structure and ground state.", "Without a U, the gap in r²SCAN+rVV10 of a compound with moments on an open d shell can be several times too narrow.", "The magnetic orders were compared without spin–orbit coupling, which is strong on Ta, and can change which is lowest.", "r²SCAN+rVV10 can choose the wrong magnetic order, or give one to a crystal that really has none."], "caution": "Some of these results are doubtful; see the notes after them.", "values": {"electron_mass_mₑ": 18, "electron_masses_by_direction_mₑ": {"along b": 11, "along a": 13, "normal to the ab plane": "over 50"}, "electron_density_of_states_mass_mₑ": 9.9, "effective_density_of_conduction_states_at_300_K_per_cm3": 7.8e+20, "distance_to_the_next_conduction_band_of_its_spin_eV": 0.01, "hole_mass_mₑ": "over 50", "hole_masses_by_direction_mₑ": {"along b": 35, "along a": "over 50", "normal to the ab plane": "over 50"}, "hole_density_of_states_mass_mₑ": 13, "effective_density_of_valence_states_at_300_K_per_cm3": 1.2e+21, "distance_to_the_next_valence_band_of_its_spin_eV": "over 3"}, "structure": {"cell": {"a": 9.613, "b": 10.295, "c": 7.079, "beta": 133.27}, "sites": [["Cs", "4g", 0, 0.221, 0], ["Ta", "2c", 0, 0, 0.5], ["Cl", "4h", 0, 0.2379, 0.5], ["Cl", "4i", 0.2752, 0, 0.9692], ["F", "4i", 0.1624, 0, 0.4338]], "relaxed_in": "r²SCAN+rVV10", "starting_structure": "a calculated one, made by putting other elements into a structure from the Materials Project or the Crystallography Open Database and relaxing it with the learned potential PET-OMat"}, "ground_state": {"method": "r²SCAN+rVV10", "program": "dft", "energy_above_hull_meV_per_atom": 18, "magnetic_order": "antiferromagnetic"}, "notes_on_the_results": {"notes": ["Electrons: 11.3 mₑ along b, 12.6 along a and 760 normal to the ab plane, with a harmonic mean of 17.8. Their density-of-states mass, with all bands and valleys, is 9.92 mₑ. At the edge's own wavevector, the next band of its spin lies 0.09 eV higher. Among the states within 0.1 eV of the edge, that vertical distance falls to about 0.01 eV.", "Holes: 35.0 mₑ along b, 56 along a and 110 normal to the ab plane, with a harmonic mean of 54. Their density-of-states mass, with all bands and valleys, is 13.4 mₑ. At the edge's own wavevector, the next band of its spin lies 3.28 eV lower. Among the states within 0.1 eV of the edge, that vertical distance falls to about 3.06 eV.", "The gap of these bands, 1.40 eV, is well under HSE06's, 2.47, so their edges may be other states than the real ones, or have other shapes.", "The magnetic cell is twice as large as the crystal's primitive cell. That folds the bands, so the next band can be the same one, brought from another wavevector.", "A check of the slopes at some points suggests that the interpolation makes the electrons about 11% too heavy."], "on_the_method": {"known_error": "We have no test on magnets or on bands as narrow as its electrons' and holes', whose masses depend strongly on the functional, and whose real carriers often hop as small polarons."}}, "run_times": {"this_property": ["r²SCAN+rVV10 single point with band energies, 4 runs (18 atoms, 72 k-points, spin-polarised): from 45 s (bands at 33 k-points) to 2.8 min (bands at 320 k-points) on 16 vCPUs, summing to 5.2 min.", "BoltzTraP2, band interpolation and Boltzmann transport (18 atoms, 12 bands, 98 irreducible k-points): 4 s on 4 vCPUs (Intel Xeon).", "Together these used 84 vCPU-minutes."]}}